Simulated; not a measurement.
{"material": "amorphous Si₅₃Mg₄₇ oxynitride with 48% N", "family": "silicate glasses and oxynitrides", "design": {"base": "Si", "second": "Mg", "second_percent": 47, "third": null, "third_percent": 0, "fourth": null, "fourth_percent": 0, "nitrogen": 48}, "nominal_atomic_percent": {"Mg": 21.04, "N": 26.51, "O": 28.72, "Si": 23.73}, "method": "One cell of this glass, which learned potentials quenched from the melt and DFT then relaxed. One cell's values scatter about the glass's. Springs kept the hot anions from pairing. So fast a quench leaves more disorder than a real glass has, and the composition may really crystallise or unmix. VASP then calculated the cells in r²SCAN+rVV10 at one k-point, without spin. A cell counts as relaxed if no force is over 0.15 eV/Å. A learned potential proposes how the ions follow a strain or a field, and directions in which it slides are pinned. That can leave one cell's modulus a fifth too high. The moduli are Voigt's averages, an upper bound. Neighbours are counted within 1.32 times the cation's usual distance to its three nearest anions, and their means are over the cations. The mean bond length averages each kind of bond's median. The formation energy is from the elements' crystals and molecules, whose runs had their own cutoff and k-meshes, with no correction. The electrons' responses are plain r²SCAN's. The spectrum is of independent electrons on a finer mesh, with the empty bands raised by HSE06's shift. Tauc's line is fitted where α is 30,000 to 200,000 per cm, and no gap is given where it ends well below the cells' lowest transitions. The index is at 633 nm, from ε∞ in a finite field, with that spectrum's dispersion.", "check_against_measurements": {"summary": "Against measurements on dense films and bulk glasses of oxides and oxynitrides, this method's mean error, and its root-mean-square error in a change, were: density 1% low and 5% (45 cases); Young's modulus 18% low and 21% (29 cases); index 1% high and 3% (34 cases); dielectric constant κ 3% low and 37% (76 cases); Tauc gap 13% low and 23% (31 cases, and 1 with no value). Over amorphous materials of all sorts, they were 1% high and 2% for 50 bond lengths, and 1% high and 13% for 53 coordination numbers. No formation energy or thermal conductivity was compared.", "properties": {"density": {"bar": "met", "least_change_taken_as_resolved": "12%"}, "Young's modulus": {"bar": "missed, with an error in a change of 21% (23% among films), against a bar of 11% and 64% for predicting no change", "least_change_taken_as_resolved": "26%"}, "refractive index": {"bar": "missed, with an error in a change of 4.1% among films, against a bar of 3.5% and 19% for predicting no change", "least_change_taken_as_resolved": "7%"}, "dielectric constant κ": {"bar": "missed, with an error in a change of 37% (45% among films), against a bar of 15% and 90% for predicting no change", "least_change_taken_as_resolved": "45%"}, "Tauc gap": {"bar": "missed, with an error in a change of 23%, against a bar of 9% and 39% for predicting no change", "least_change_taken_as_resolved": "26%"}, "mean bond length": {"bar": "missed, with an error in a change of 2.7% among films, against a bar of 2% and 22% for predicting no change", "least_change_taken_as_resolved": "4%"}, "mean coordination number": {"bar": "missed, with an error in a change of 13% (15% among films), against a bar of 10% and 69% for predicting no change", "least_change_taken_as_resolved": "17%"}}}, "atoms_in_the_cell": {"Mg": 21, "N": 26, "O": 28, "Si": 23}, "density_g_per_cm3": 2.876, "youngs_modulus_gpa": 155.709, "mean_coordination": 4.318, "mean_bond_length_angstrom": 1.889, "formation_energy_ev_per_atom": -2.073, "static_dielectric_constant": 8.402, "refractive_index": 1.797, "tauc_gap_ev": 4.754, "bulk_modulus_gpa": 109.284, "shear_modulus_gpa": 61.666, "electronic_dielectric_constant": 3.155, "hse06_gap_between_levels_at_gamma_ev": 4.301, "failures": [], "structure_from_the_learned_potential": {"cubic_cell_side_angstrom": 10.458, "positions_angstrom": {"Mg": [[4.751, 9.966, 6.03], [9.311, 5.951, 4.706], [1.362, 9.316, 7.329], [9.799, 9.722, 3.888], [3.162, 4.474, 6.688], [6.026, 1.683, 0.477], [9.504, 1.336, 8.322], [1.298, 1.057, 2.292], [4.352, 1.254, 3.308], [7.708, 6.929, 9.923], [9.385, 2.166, 0.385], [9.071, 9.676, 0.071], [4.286, 6.977, 5.075], [1.74, 3.089, 4.219], [6.197, 8.001, 7.679], [4.042, 4.441, 3.412], [10.165, 5.816, 1.649], [2.232, 7.958, 2.127], [7.119, 8.126, 4.778], [5.471, 4.644, 9.841], [6.818, 4.752, 4.195]], "N": [[1.856, 3.926, 0.121], [9.262, 1.43, 6.315], [8.602, 9.949, 2.101], [8.213, 4.138, 7.398], [8.772, 3.872, 4.682], [1.625, 4.675, 7.908], [1.982, 1.937, 8.727], [3.356, 10.439, 7.467], [7.566, 10.194, 4.561], [6.55, 6.085, 8.411], [9.45, 3.632, 1.824], [7.607, 5.505, 2.363], [10.042, 3.179, 9.138], [0.771, 9.928, 5.419], [6.904, 10.109, 7.276], [0.069, 1.788, 3.821], [4.422, 8.283, 8.941], [3.637, 6.067, 9.756], [1.726, 7.495, 8.031], [5.256, 5.993, 3.577], [8.063, 0.927, 9.758], [2.399, 7.677, 4.354], [1.735, 2.044, 5.978], [6.893, 2.129, 6.023], [4.175, 2.715, 6.999], [2.833, 2.404, 2.514]], "O": [[5.931, 4.54, 6.065], [7.889, 1.969, 3.003], [6.842, 3.504, 0.511], [1.393, 9.621, 2.871], [3.893, 8.14, 1.272], [4.985, 2.934, 4.331], [6.784, 8.022, 2.627], [0.455, 5.807, 3.471], [8.59, 5.147, 10.263], [4.419, 2.859, 0.173], [9.053, 7.593, 0.979], [5.415, 0.23, 9.522], [5.881, 6.62, 0.628], [2.774, 10.22, 10.095], [1.418, 6.565, 0.972], [3.473, 4.866, 1.614], [0.51, 6.245, 5.935], [7.427, 8.812, 9.491], [7.651, 6.355, 5.757], [5.498, 8.24, 5.826], [0.548, 0.979, 0.52], [3.884, 6.282, 6.935], [9.829, 6.027, 8.356], [9.058, 7.838, 3.75], [5.927, 0.625, 2.276], [2.563, 4.919, 4.739], [0.319, 10.233, 8.785], [3.507, 10.241, 4.454]], "Si": [[9.157, 4.557, 8.763], [7.401, 0.411, 2.968], [8.395, 3.0, 6.105], [0.383, 1.191, 5.459], [9.227, 2.853, 3.355], [5.417, 2.944, 5.931], [1.525, 6.241, 4.597], [8.011, 4.353, 1.221], [3.139, 3.229, 1.077], [7.06, 5.393, 7.003], [4.503, 7.412, 0.028], [1.441, 0.618, 9.664], [2.468, 5.483, 0.418], [3.314, 6.996, 8.269], [2.086, 9.394, 4.385], [7.597, 0.568, 6.035], [0.837, 6.121, 7.609], [8.392, 8.273, 2.302], [3.991, 9.977, 8.995], [1.269, 3.474, 9.025], [7.01, 10.334, 8.967], [6.207, 6.488, 2.328], [2.853, 1.665, 7.227]]}}, "structure_relaxed_by_dft": {"cubic_cell_side_angstrom": 10.436, "positions_angstrom": {"Mg": [[4.728, 9.942, 5.998], [9.301, 5.951, 4.68], [1.355, 9.302, 7.308], [9.777, 9.715, 3.874], [3.146, 4.455, 6.674], [6.008, 1.685, 0.458], [9.456, 1.338, 8.311], [1.296, 1.05, 2.279], [4.341, 1.234, 3.289], [7.711, 6.914, 9.897], [9.348, 2.153, 0.397], [9.056, 9.653, 0.073], [4.282, 6.949, 5.068], [1.763, 3.062, 4.201], [6.186, 7.993, 7.657], [4.048, 4.415, 3.409], [10.161, 5.802, 1.618], [2.249, 7.962, 2.103], [7.092, 8.11, 4.757], [5.459, 4.622, 9.798], [6.835, 4.777, 4.208]], "N": [[1.839, 3.932, 0.129], [9.244, 1.43, 6.299], [8.581, 9.935, 2.096], [8.187, 4.132, 7.387], [8.763, 3.871, 4.678], [1.602, 4.665, 7.889], [1.974, 1.937, 8.727], [3.343, 10.41, 7.454], [7.527, 10.172, 4.551], [6.532, 6.082, 8.394], [9.439, 3.623, 1.824], [7.605, 5.507, 2.368], [10.005, 3.168, 9.127], [0.764, 9.906, 5.407], [6.9, 10.078, 7.269], [0.082, 1.78, 3.816], [4.414, 8.265, 8.917], [3.642, 6.048, 9.729], [1.716, 7.484, 8.023], [5.25, 5.974, 3.575], [8.029, 0.932, 9.751], [2.398, 7.654, 4.334], [1.752, 2.04, 5.974], [6.878, 2.124, 6.025], [4.181, 2.723, 7.046], [2.833, 2.385, 2.491]], "O": [[5.925, 4.529, 6.039], [7.879, 1.97, 3.006], [6.827, 3.502, 0.515], [1.383, 9.598, 2.853], [3.931, 8.118, 1.277], [4.914, 2.884, 4.36], [6.772, 8.009, 2.614], [0.459, 5.77, 3.449], [8.582, 5.143, 10.255], [4.406, 2.861, 0.148], [9.05, 7.587, 0.964], [5.393, 0.231, 9.506], [5.892, 6.582, 0.615], [2.753, 10.181, 10.077], [1.43, 6.576, 0.962], [3.474, 4.858, 1.615], [0.507, 6.24, 5.915], [7.399, 8.785, 9.478], [7.641, 6.346, 5.736], [5.479, 8.223, 5.813], [0.526, 0.962, 0.52], [3.863, 6.262, 6.912], [9.792, 6.028, 8.338], [9.048, 7.82, 3.741], [5.915, 0.64, 2.249], [2.562, 4.898, 4.731], [0.302, 10.217, 8.748], [3.492, 10.211, 4.431]], "Si": [[9.124, 4.549, 8.751], [7.382, 0.416, 2.96], [8.376, 3.0, 6.094], [0.394, 1.192, 5.458], [9.22, 2.853, 3.354], [5.401, 2.932, 5.942], [1.525, 6.219, 4.575], [7.998, 4.346, 1.235], [3.13, 3.224, 1.066], [7.041, 5.388, 6.987], [4.522, 7.387, 0.021], [1.426, 0.611, 9.641], [2.471, 5.48, 0.415], [3.302, 6.98, 8.249], [2.07, 9.363, 4.374], [7.58, 0.566, 6.026], [0.824, 6.117, 7.59], [8.382, 8.259, 2.292], [3.976, 9.948, 8.977], [1.25, 3.469, 9.016], [6.992, 10.311, 8.957], [6.195, 6.474, 2.32], [2.856, 1.664, 7.236]]}}, "run_times": ["melt and quench on the learned potential PET-MAD-S 1.6 (with VASP's single points, to correct its pressure), 6 runs (98 to 99 atoms): 3,791 to 6,927 s each on 4 vCPUs (AMD EPYC, Intel Xeon).", "r²SCAN+rVV10 relaxation in VASP, 6 runs (98 to 99 atoms): 298 to 521 s each on 16 vCPUs (AMD EPYC, Intel Xeon).", "r²SCAN response to a field in VASP, 4 runs (98 to 99 atoms): 690 to 934 s each on 16 vCPUs (AMD EPYC).", "r²SCAN+rVV10 force constants in VASP, 4 runs (98 to 99 atoms): 445 to 765 s each on 16 vCPUs (AMD EPYC, Intel Xeon).", "r²SCAN+rVV10 elastic constants in VASP, 6 runs (98 to 99 atoms): 471 to 917 s each on 16 vCPUs (AMD EPYC, Intel Xeon).", "HSE06 levels in VASP, 4 runs (98 to 99 atoms): 126 to 154 s each on 16 vCPUs (AMD EPYC).", "r²SCAN optical spectrum in VASP, 4 runs (98 to 99 atoms): 248 to 453 s each on 16 vCPUs (AMD EPYC, Intel Xeon)."]}